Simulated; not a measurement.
{"formula": "Hg5Se4S", "space_group": "R3m", "property": "vacancy", "of": {"defect": "S vacancy", "ends_as": "Hg on S's site beside a vacancy of Hg", "charge": 0}, "method": {"name": "r²SCAN+rVV10 supercell, relaxed in a fixed cell", "program": "dft", "known_error": "In 25 pure metals the vacancy's energy was 0.3 eV from the measured one on average and up to 1.1 eV off; no alloy or metallic compound was checked, and of magnetic compounds only two oxides, whose O vacancies were 0.3 and 0.9 eV too high."}, "notes": ["It is in a supercell of 70 atoms that repeats every 11.4 Å.", "Its cell was run without spin, so no moment was looked for.", "In the compound the chemical potential of S is at most its element's, and wherever it is lower, the vacancy costs less by as much.", "The values leave out spin–orbit coupling."], "caution": "The crystal's structure or ground state is in some doubt; see the notes after the results.", "structure": {"cell": {"a": 4.307, "c": 52.844}, "sites": [["Hg", "3a", 0, 0, 0], ["Hg", "3a", 0, 0, 0.1977], ["Hg", "3a", 0, 0, 0.3956], ["Hg", "3a", 0, 0, 0.5987], ["Hg", "3a", 0, 0, 0.7966], ["Se", "3a", 0, 0, 0.1475], ["Se", "3a", 0, 0, 0.5485], ["Se", "3a", 0, 0, 0.7464], ["Se", "3a", 0, 0, 0.9495], ["S", "3a", 0, 0, 0.3473]], "relaxed_in": "r²SCAN+rVV10", "starting_structure": "a calculated one from the Alexandria database"}, "values": {"formation_energy_with_its_atom_put_in_its_element_eV": 1.24, "the_same_with_no_atom_moved_eV": 2.68, "element_as": "orthorhombic S₈ (space group Fddd)", "change_of_net_moment_muB": null}, "ground_state": {"method": "r²SCAN+rVV10", "program": "dft", "energy_above_hull_meV_per_atom": 32, "magnetic_order": "none"}, "notes_on_the_results": {"notes": ["Relaxing moves the nearest atoms: 4 Hg by between 2.12 Å inwards and 0.61 Å outwards. One Hg atom moves into the empty site and leaves its own, so the defect is an antisite beside a vacancy of Hg. The distances that shorten by 0.4 Å or more, to under 3.6 Å, are 3 Hg–Hg from 4.12 to 3.32 Å.", "A learned potential (PET-OMat) gave DFT its first guess. It also pushed the atoms around this vacancy to look for other minima, and the lowest that it reached in that way led DFT to a higher form. Also relaxed: the same site from a pushed guess, 0.03 eV higher (its largest move is Hg's 0.94 Å and its shortest new contact is Hg–Hg at 2.68 Å).", "The remaining notes are on the crystal's structure and ground state.", "The ground state's bands, in r²SCAN+rVV10, touch or overlap only slightly, and that functional can close a real gap."]}, "run_times": {"this_property": ["The learned potential PET-OMat, relaxations of a supercell with a vacancy (69 atoms, 1 defect position): 66 s on 16 vCPUs (AMD EPYC).", "r²SCAN+rVV10 relaxation in a fixed cell, 4 runs (12 k-points): from 1.9 min (70 atoms, 8 steps) to 6.2 min (69 atoms, 7 steps) on 16 vCPUs, summing to 18 min.", "r²SCAN+rVV10 single point, 2 runs (10 atoms): 36 s (84 k-points) and 4.3 min (525 k-points) on 4 vCPUs (Intel Xeon 6975P-C).", "r²SCAN+rVV10 single point, 3 runs (69 atoms): from 95 s (12 k-points) to 7.7 min (75 k-points) on 16 vCPUs, summing to 12 min.", "Together these used 8.6 vCPU-hours.", "Its runs, timed or not, include those on the perfect crystal, but not any shared ones behind its element's energy."]}}